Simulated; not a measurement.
{"fragment": "Al(N(CH3)2)(CH3)", "formula": "AlC3H9N", "face": "Al₃Sc(111)", "about": "Part of a network of reactions for the thermal atomic layer deposition of Al3Sc on itself. The slab was cut from the crystal at rev-vdW-DF2's lattice (a = 4.094 Å), and is 7.3 Å thick, with its lowest 50% of atoms held and Al and Sc outermost. In rev-vdW-DF2 it had the lowest surface energy of 9 endings of 5 low-index faces that aren't polar, each in its smallest cell, at chemical potentials midway between those of the film's equilibria with its two neighbouring solids. In rev-vdW-DF2's tests of this slab with Cl, CO and an adatom, a finer k-mesh than the energies' moved an energy of adsorption by up to 0.03 eV (2.3%), a wider cell (where the site was the same) by 0.04 eV (2.8%), and more held layers by 0.11 eV (7.6%), where the percentages are of those energies' mean size.", "method": "Plane-wave PAW DFT. rev-vdW-DF2 made the structures and vibrations, from starts that learned potentials proposed, and r²SCAN+rVV10, optB88-vdW and RPBE are single points on those structures. optB88-vdW is close kin to rev-vdW-DF2, so their agreement shows little, and RPBE has no dispersion, so it binds large fragments too weakly. A star marks what is adsorbed. Each fragment is alone in its cell on a clean face, where a film that grows is crowded and rough. Energies are electronic, with no zero-point energy unless they say so. The slab is Al48Sc16, with its lowest 32 atoms held, in a cell of 1.16 nm² by 25 Å, with a dipole correction. Its k-mesh is 2×2 shifted for structures and 3×3 shifted for energies, which are extrapolated from a Gaussian smearing of 0.2 eV. Each energy had a search for lower electronic states. rev-vdW-DF2's also tested for a magnet, and the other methods have spin only where it found one. Free molecules and solids were relaxed in rev-vdW-DF2 too, in cells and meshes of their own, and each method has one cutoff for them and the slab. Atoms count as bonded within 1.22 times the sum of their covalent radii plus 0.1 Å, and hollows of different stacking aren't told apart. Wavenumbers are with the slab held still, so by the reduced mass the stretch of a bond to one of its atoms is too low, by up to about half where that atom is much the lighter.", "search": "The learned potential PET-MAD relaxed 112 starts, which were made by docking it at random sites. It then tried 96 changes to the lowest. Another learned potential relaxed 144 more starts. DFT relaxed 5 of the proposed structures.", "known_errors": ["Against 9 binding energies of H, O and small molecules on Ru, Rh and Ir, derived from measurements, the mean absolute error was 0.33 eV (29% of the mean size) in rev-vdW-DF2, 0.49 (43%) in r²SCAN+rVV10, 0.33 (29%) in optB88-vdW and 0.29 (25%) in RPBE. In rev-vdW-DF2, all of them were too strong. RPBE's error is mostly that of NH₃ and two alkanes, which it binds too weakly or not at all. In rev-vdW-DF2, 7 differences between them of over 0.2 eV (0.61 on average) were 25% off, and 100% had the right sign. So rev-vdW-DF2 missed our pass mark (0.2 eV and 25%, with differences under 50% off and 85% right in sign). Trends between faces are barely tested. No measured case had a halogen, a precursor or a large ligand, or was on Mo or a compound.", "In all 26 whole reactions that were checked against tabulated enthalpies (of metal halides, carbonyls and RuO₄), all four methods put the way from the gaseous precursor to the film too far uphill, by a mean 1.6 to 1.9 eV a molecule (47% to 57% of the mean size). Their spread doesn't show this error, and how it's shared among the steps is unknown.", "A random 75 early fragments were searched again, about three times as hard and from another seed. In rev-vdW-DF2 that found a state over 0.1 eV lower (3% of a mean formation energy) in 6 of them, by at most 0.8 eV. The larger ones among them had had about 50 to 65 starts on PET-MAD, where later ones have 112."], "first_starts_that_became_something_else_on_PET-MAD": {"Al(N(CH3)2)* + CH3*": 4}, "formation_energy_eV": {"reaction": "Al(solid) + 3 CH4(g) + NH3(g) → Al(N(CH3)2)(CH3)* + 3 H2(g)", "rev-vdW-DF2": 0.8, "r²SCAN+rVV10": 1.04, "optB88-vdW": 0.57, "RPBE": 2.14, "range": "1.57 eV, 138% of their mean size (0.47 eV without RPBE)", "signs": "agree"}, "in_rev-vdW-DF2": {"bonded": "Al to 2 Al and 1 Sc; N to 1 Sc", "bonds_to_the_slab_Å": {"Al1–Al(s)": [2.66, 2.67], "Al1–Sc(s)": [2.87], "N10–Sc(s)": [2.32]}, "own_bonds_Å": {"Al1–C2": 1.97, "Al1–N10": 1.92, "C6–N10": 1.48, "N10–C11": 1.48}, "bader_charge_e": -0.01, "bader_charges_e": {"Al1": 1.53, "C2": -0.71, "C6": 0.3, "N10": -1.39, "C11": 0.3}, "work_function_eV": {"clean": 4.43, "with_it": 4.09}, "d_band_centre_of_the_bonded_atoms_when_clean_eV": 1.95, "largest_move_of_a_slab_atom_Å": 0.25, "wavenumbers_cm-1": "58 63 78 94 114 121 167 170 196 238 262 265 318 427 510 626 631 665 896 1022 1073 1090 1124 1164 1200 1381 1395 1399 1408 1417 1431 1435 1449 2863 2868 2912 2918 2926 2972 2973 3000 3018", "poses_and_their_eV_above_it_on_the_structures_mesh": [["Al to 2 Al and 1 Sc; N to 1 Sc", 0.0], ["Al to 3 Al and 1 Sc; N to 1 Al", 0.2], ["Al to 3 Al and 1 Sc; N to 1 Al", 0.29], ["Al to 2 Al and 1 Sc; C to 1 Sc", 0.54]], "structure_Å": "Al1 0.00 0.00 2.06; C2 -0.98 -0.56 3.67; H3 -1.91 -1.09 3.41; H4 -0.36 -1.24 4.29; H5 -1.24 0.31 4.29; C6 1.48 2.21 3.09; H7 0.67 2.81 2.65; H8 2.41 2.82 3.04; H9 1.25 2.04 4.16; N10 1.65 0.94 2.37; C11 2.66 0.14 3.09; H12 3.66 0.63 3.04; H13 2.76 -0.86 2.65; H14 2.39 0.03 4.16; Sc(s) 1.78 1.02 0.06; Al(s) -1.16 1.11 -0.06; Al(s) 0.40 -1.58 -0.05"}, "run_times": ["a search for a fragment's poses with the learned potential PET-MAD (78 atoms): 688 s on 16 vCPUs (AMD EPYC).", "relaxations with a learned potential, and not DFT (78 atoms): 27 s on one shared H100.", "rev-vdW-DF2 relaxation of a slab, 6 runs (64 to 78 atoms): 17 to 393 s each on 16 vCPUs (AMD EPYC, Intel Xeon).", "rev-vdW-DF2 single point on a slab, with a search for lower electronic states, 3 runs (64 to 78 atoms): 14 to 192 s each on 16 vCPUs (AMD EPYC).", "r²SCAN+rVV10 single point on a slab, with a search for lower electronic states, 2 runs (64 to 78 atoms): 59 to 71 s each on 16 vCPUs (AMD EPYC).", "optB88-vdW single point on a slab, with a search for lower electronic states, 2 runs (64 to 78 atoms): 23 to 42 s each on 16 vCPUs (AMD EPYC).", "RPBE single point on a slab, with a search for lower electronic states, 2 runs (64 to 78 atoms): 12 to 17 s each on 16 vCPUs (AMD EPYC).", "rev-vdW-DF2 force constants of an adsorbate by finite differences in the DFT code, 3 runs (78 atoms): 224 to 491 s each on 16 vCPUs (AMD EPYC)."]}